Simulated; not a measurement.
{"material": "Cd(0001) on B-ended AlB₂(10−14) (aluminium diboride structure)", "family": "metal films on borides", "design": {"metal": "Cd(0001)", "substrate": "AlB2(10-14):B"}, "interface": "Cd(0001) on B-ended AlB₂(10−14) (aluminium diboride structure)", "metal_structure": "hcp", "model": "A clean film on a clean face, at 0 K. It is strained to a common cell with at least six of its atoms to a layer, and never to a smaller one or a multiple of that, even where the two lattices match, so it usually meets the face at many different sites. The work of adhesion is the work to part them, or twice the metal's surface energy if that is less. The contact angle follows from it by the Young–Dupré equation.", "method": "r²SCAN+rVV10 with PAW at 450 eV, in the DFT code. The learned potential PET-MAD searched for the face's reconstruction and the film's placing, and DFT relaxed the lowest that it found, with the ceramic's lower half held and the film's outer layers rigid. There is no dipole correction. Each material's crystal and surface energy, and an insulator's band edges, were calculated once beforehand, and aren't among this design's timed runs.", "check_against_measurements": {"summary": "The work of adhesion was compared with published wetting, mostly read at second hand (Samsonov 1973, Passerone 2006 and 2007, and others). Nearly all is of liquid drops, whose works were divided by 0.78, the median ratio of the liquids' measured tensions to the calculated surface energies. On 18 pairs, changes were 1.21 J/m² off, against 1.36 for predicting none. All 18 were calculated to wet fully, though 13 were measured at over 90°, perhaps on oxidised faces. Each value is then twice the metal's surface energy, whatever the substrate. With one disputed pair, Cu on TiB₂, the method is no better than predicting no change. The height is unchecked. Those pairs are all on TiB₂, ZrB₂ and HfB₂, so the other borides are unchecked, as are films of Sb, Bi and compounds.", "properties": {"work of adhesion": {"bar": "missed, with an error in a change of 1.21 J/m² where at most 0.45 was allowed, and 55% of signs right where 80% were needed", "least_change_taken_as_resolved": "1.3 J/m²"}}}, "warnings": ["This face's ending names its highest atoms, or an ionic crystal's highest cation, which needn't make up its whole outer plane.", "To fit the cell, the film is strained by over 7% in one direction, far more than a thick film would hold. The work to part is that strained film's, while the metal's surface energy, which sets the contact angle and caps the work of adhesion, is the unstrained one."], "caution": "Some of these results are doubtful; see the notes after them.", "work_of_adhesion_J_per_m2": 0.92, "work_to_part_J_per_m2": 1.33, "work_to_part_before_sides_relax_J_per_m2": 1.71, "work_to_part_by_PET_MAD_J_per_m2": 1.12, "given_back_as_sides_relax_J_per_m2": {"film": 0.29, "ceramic": 0.09}, "contact_angle_degrees": 0, "metal_surface_energy_J_per_m2": 0.46, "ceramic_surface_energy_mean_of_both_faces_J_per_m2": 1.82, "first_layer_above_highest_ceramic_atom_angstrom": 1.96, "first_layer_to_nearest_ceramic_atom": {"Cd–B": {"least_angstrom": 2.33, "mean_angstrom": 3.04, "film_atoms": 17, "film_atoms_near_the_least": 10, "near_means_within_angstrom": 0.35}, "Cd–Al": {"least_angstrom": 2.66, "mean_angstrom": 3.52, "film_atoms": 17, "film_atoms_near_the_least": 5, "near_means_within_angstrom": 0.35}}, "in_the_top_angstrom_of_a_cell_of_the_bare_face": "4 B and 2 Al", "area_angstrom2": 130.2, "film_principal_strains": [0.0877, -0.0779], "angle_as_laid_between_film_shortest_in_plane_bond_and_face_shortest_repeat_degrees": 27.4, "k_mesh": [3, 2, 1], "crystals": ["AlB₂ is indexed in P6/mmm, with a = 2.994 Å, c = 3.259 Å, as DFT relaxed it. It started from the Materials Project's entry mp-944, which PET-MAD relaxed first."], "structure_relaxed_by_PET_MAD": {"cell_angstrom": [[8.077, -7.866, 0.0], [5.777, 10.488, 0.0], [0.0, 0.0, 29.76]], "elements": ["B", "B", "B", "B", "B", "B", "B", "B", "Al", "Al", "Al", "Al", "B", "B", "B", "B", "B", "B", "B", "B", "Al", "Al", "Al", "Al", "B", "B", "B", "B", "B", "B", "B", "B", "Al", "Al", "Al", "Al", "B", "B", "B", "B", "B", "B", "B", "B", "Al", "Al", "Al", "Al", "B", "B", "B", "B", "B", "B", "B", "B", "Al", "Al", "Al", "Al", "B", "B", "B", "B", "B", "B", "B", "B", "Al", "Al", "Al", "Al", "B", "B", "B", "B", "B", "B", "B", "B", "Al", "Al", "Al", "Al", "B", "B", "B", "B", "B", "B", "B", "B", "Al", "Al", "Al", "Al", "B", "B", "B", "B", "B", "B", "B", "B", "Al", "Al", "Al", "Al", "B", "B", "B", "B", "B", "B", "B", "B", "Al", "Al", "Al", "Al", "B", "B", "B", "B", "B", "B", "B", "B", "Al", "Al", "Al", "Al", "Cd", "Cd", "Cd", "Cd", "Cd", "Cd", "Cd", "Cd", "Cd", "Cd", "Cd", "Cd", "Cd", "Cd", "Cd", "Cd", "Cd", "Cd", "Cd", "Cd", "Cd", "Cd", "Cd", "Cd", "Cd", "Cd", "Cd", "Cd", "Cd", "Cd", "Cd", "Cd", "Cd", "Cd", "Cd", "Cd", "Cd", "Cd", "Cd", "Cd", "Cd", "Cd", "Cd", "Cd", "Cd", "Cd", "Cd", "Cd", "Cd", "Cd", "Cd", "Cd", "Cd", "Cd", "Cd", "Cd", "Cd", "Cd", "Cd", "Cd", "Cd", "Cd", "Cd", "Cd", "Cd", "Cd", "Cd", "Cd"], "positions_angstrom": [[10.56, 1.018, 13.599], [9.12, -1.583, 13.688], [7.672, -4.231, 13.66], [12.003, 3.637, 13.622], [10.552, -0.675, 13.453], [9.094, -3.289, 13.49], [7.652, -5.934, 13.431], [11.972, 1.946, 13.415], [7.094, 2.887, 13.168], [5.689, 0.286, 13.157], [4.208, -2.33, 13.214], [8.602, 5.482, 13.217], [2.474, 3.767, 12.938], [1.044, 1.119, 12.939], [5.382, 8.999, 12.943], [3.926, 6.376, 12.961], [3.923, 4.681, 12.7], [2.472, 2.053, 12.686], [1.039, -0.579, 12.684], [5.346, 7.292, 12.658], [8.739, 0.348, 12.537], [7.274, -2.284, 12.562], [5.81, -4.934, 12.564], [10.087, 2.982, 12.723], [5.362, 3.88, 12.182], [3.918, 1.251, 12.184], [2.477, -1.372, 12.178], [6.822, 6.49, 12.203], [5.356, 2.166, 11.922], [3.917, -0.455, 11.896], [8.26, 7.406, 11.918], [6.816, 4.784, 11.928], [11.603, 0.446, 11.724], [10.159, -2.179, 11.746], [8.71, -4.799, 11.745], [13.035, 3.061, 11.714], [6.827, 1.364, 11.431], [5.388, -1.263, 11.459], [9.723, 6.6, 11.46], [8.278, 3.98, 11.438], [8.261, 2.285, 11.158], [6.813, -0.336, 11.153], [5.368, -2.96, 11.165], [9.706, 4.9, 11.165], [3.519, 3.196, 10.972], [2.077, 0.564, 10.961], [6.412, 8.418, 10.962], [4.969, 5.805, 10.967], [9.694, 1.5, 10.628], [8.251, -1.123, 10.64], [6.805, -3.747, 10.65], [11.139, 4.113, 10.643], [9.69, -0.207, 10.395], [8.249, -2.832, 10.424], [6.802, -5.453, 10.412], [11.133, 2.412, 10.403], [6.362, 3.327, 10.123], [4.92, 0.702, 10.115], [3.474, -1.92, 10.124], [7.821, 5.939, 10.126], [11.137, -1.006, 9.898], [9.694, -3.628, 9.906], [8.248, -6.249, 9.901], [12.58, 1.614, 9.894], [3.06, 5.152, 9.633], [1.618, 2.53, 9.642], [0.173, -0.093, 9.636], [4.504, 7.773, 9.627], [7.81, 0.825, 9.365], [6.365, -1.797, 9.365], [4.921, -4.419, 9.365], [9.254, 3.447, 9.365], [4.493, 4.36, 9.106], [3.049, 1.738, 9.106], [1.605, -0.884, 9.106], [5.937, 6.982, 9.106], [4.492, 2.652, 8.849], [3.047, 0.03, 8.849], [7.38, 7.896, 8.849], [5.936, 5.274, 8.849], [10.698, 0.943, 8.588], [9.254, -1.679, 8.588], [7.81, -4.301, 8.588], [12.142, 3.565, 8.588], [5.94, 1.853, 8.339], [4.496, -0.769, 8.339], [8.829, 7.098, 8.339], [7.385, 4.475, 8.339], [7.359, 2.78, 8.02], [5.915, 0.158, 8.02], [4.47, -2.464, 8.02], [8.803, 5.403, 8.02], [2.59, 3.701, 7.814], [1.145, 1.079, 7.814], [5.478, 8.946, 7.814], [4.034, 6.323, 7.814], [8.831, 1.971, 7.564], [7.386, -0.651, 7.564], [5.942, -3.273, 7.564], [10.275, 4.594, 7.564], [8.83, 0.263, 7.35], [7.386, -2.359, 7.35], [5.941, -4.981, 7.35], [10.274, 2.885, 7.35], [5.578, 3.767, 6.724], [4.134, 1.145, 6.724], [2.689, -1.477, 6.724], [7.022, 6.39, 6.724], [10.274, -0.532, 6.796], [8.83, -3.154, 6.796], [7.386, -5.776, 6.796], [11.719, 2.09, 6.796], [11.702, 0.391, 6.53], [10.258, -2.231, 6.53], [8.814, -4.853, 6.53], [13.146, 3.013, 6.53], [6.991, 1.277, 6.093], [5.546, -1.346, 6.093], [4.102, -3.968, 6.093], [8.435, 3.899, 6.093], [3.682, 4.81, 6.08], [2.238, 2.187, 6.08], [0.793, -0.435, 6.08], [5.126, 7.432, 6.08], [3.626, 3.132, 5.984], [2.181, 0.51, 5.984], [6.514, 8.376, 5.984], [5.07, 5.754, 5.984], [9.883, 1.391, 5.5], [8.439, -1.231, 5.5], [6.995, -3.853, 5.5], [11.328, 4.013, 5.5], [17.022, -1.674, 15.932], [14.438, -0.625, 14.77], [10.491, 1.159, 15.986], [16.558, -4.667, 15.43], [16.051, 1.13, 16.33], [13.645, 2.388, 15.218], [11.182, 4.191, 15.95], [18.698, 1.823, 15.594], [16.552, 3.647, 14.895], [14.208, 5.376, 15.832], [19.818, -0.785, 15.245], [19.442, 4.609, 15.903], [17.424, 6.57, 15.096], [15.016, 8.262, 16.176], [20.038, 7.421, 16.299], [17.766, 9.226, 16.214], [21.494, 2.538, 15.227], [18.842, -2.41, 18.778], [16.185, -0.691, 18.74], [13.325, 0.94, 17.892], [10.65, 2.643, 18.737], [18.999, 0.274, 18.027], [15.898, 2.202, 19.015], [13.419, 3.752, 18.326], [21.561, 1.503, 18.802], [18.878, 3.033, 18.655], [16.412, 4.735, 17.749], [13.562, 6.558, 18.598], [21.79, 4.154, 17.941], [18.97, 5.855, 18.812], [16.408, 7.448, 18.732], [16.07, -3.583, 18.697], [13.383, -1.738, 18.911], [16.333, 10.318, 18.777], [16.785, -2.136, 21.474], [14.07, -0.439, 21.474], [11.355, 1.257, 21.474], [16.716, -4.912, 21.474], [16.855, 0.64, 21.474], [14.139, 2.337, 21.474], [11.424, 4.034, 21.474], [19.639, 1.72, 21.474], [16.924, 3.417, 21.474], [14.208, 5.113, 21.474], [19.57, -1.056, 21.474], [19.708, 4.496, 21.474], [16.993, 6.193, 21.474], [14.278, 7.89, 21.474], [19.778, 7.273, 21.474], [17.062, 8.969, 21.474], [22.424, 2.8, 21.474], [18.619, -2.342, 24.26], [15.903, -0.645, 24.26], [13.188, 1.052, 24.26], [10.472, 2.748, 24.26], [18.688, 0.435, 24.26], [15.972, 2.131, 24.26], [13.257, 3.828, 24.26], [21.472, 1.514, 24.26], [18.757, 3.211, 24.26], [16.042, 4.908, 24.26], [13.326, 6.604, 24.26], [21.542, 4.291, 24.26], [18.826, 5.987, 24.26], [16.111, 7.684, 24.26], [15.834, -3.421, 24.26], [13.119, -1.725, 24.26], [16.18, 10.46, 24.26]]}, "structure_relaxed_by_DFT": {"cell_angstrom": [[8.077, -7.866, 0.0], [5.777, 10.488, 0.0], [0.0, 0.0, 29.76]], "elements": ["B", "B", "B", "B", "B", "B", "B", "B", "Al", "Al", "Al", "Al", "B", "B", "B", "B", "B", "B", "B", "B", "Al", "Al", "Al", "Al", "B", "B", "B", "B", "B", "B", "B", "B", "Al", "Al", "Al", "Al", "B", "B", "B", "B", "B", "B", "B", "B", "Al", "Al", "Al", "Al", "B", "B", "B", "B", "B", "B", "B", "B", "Al", "Al", "Al", "Al", "B", "B", "B", "B", "B", "B", "B", "B", "Al", "Al", "Al", "Al", "B", "B", "B", "B", "B", "B", "B", "B", "Al", "Al", "Al", "Al", "B", "B", "B", "B", "B", "B", "B", "B", "Al", "Al", "Al", "Al", "B", "B", "B", "B", "B", "B", "B", "B", "Al", "Al", "Al", "Al", "B", "B", "B", "B", "B", "B", "B", "B", "Al", "Al", "Al", "Al", "B", "B", "B", "B", "B", "B", "B", "B", "Al", "Al", "Al", "Al", "Cd", "Cd", "Cd", "Cd", "Cd", "Cd", "Cd", "Cd", "Cd", "Cd", "Cd", "Cd", "Cd", "Cd", "Cd", "Cd", "Cd", "Cd", "Cd", "Cd", "Cd", "Cd", "Cd", "Cd", "Cd", "Cd", "Cd", "Cd", "Cd", "Cd", "Cd", "Cd", "Cd", "Cd", "Cd", "Cd", "Cd", "Cd", "Cd", "Cd", "Cd", "Cd", "Cd", "Cd", "Cd", "Cd", "Cd", "Cd", "Cd", "Cd", "Cd", "Cd", "Cd", "Cd", "Cd", "Cd", "Cd", "Cd", "Cd", "Cd", "Cd", "Cd", "Cd", "Cd", "Cd", "Cd", "Cd", "Cd"], "positions_angstrom": [[10.507, 1.045, 13.572], [9.065, -1.558, 13.682], [7.634, -4.21, 13.676], [11.952, 3.671, 13.626], [10.496, -0.644, 13.441], [9.043, -3.26, 13.481], [7.606, -5.898, 13.424], [11.924, 1.973, 13.393], [7.035, 2.917, 13.163], [5.626, 0.33, 13.169], [4.139, -2.326, 13.226], [8.565, 5.517, 13.208], [2.427, 3.796, 12.904], [0.999, 1.154, 12.896], [5.331, 9.03, 12.903], [3.874, 6.406, 12.92], [3.875, 4.705, 12.675], [2.431, 2.079, 12.658], [0.993, -0.547, 12.655], [5.304, 7.323, 12.629], [8.672, 0.393, 12.565], [7.22, -2.257, 12.568], [5.724, -4.899, 12.624], [10.044, 2.999, 12.666], [5.325, 3.901, 12.177], [3.884, 1.274, 12.172], [2.44, -1.348, 12.177], [6.784, 6.51, 12.199], [5.319, 2.19, 11.9], [3.884, -0.435, 11.898], [8.218, 7.431, 11.904], [6.774, 4.806, 11.921], [11.58, 0.444, 11.724], [10.139, -2.16, 11.753], [8.688, -4.784, 11.75], [13.019, 3.077, 11.711], [6.795, 1.382, 11.416], [5.358, -1.244, 11.444], [9.682, 6.628, 11.422], [8.23, 4.008, 11.399], [8.229, 2.307, 11.147], [6.792, -0.322, 11.162], [5.352, -2.949, 11.189], [9.677, 4.919, 11.17], [3.5, 3.21, 10.972], [2.058, 0.573, 10.956], [6.397, 8.438, 10.962], [4.944, 5.818, 10.978], [9.68, 1.507, 10.639], [8.24, -1.116, 10.661], [6.797, -3.745, 10.676], [11.126, 4.123, 10.663], [9.675, -0.198, 10.398], [8.237, -2.826, 10.421], [6.789, -5.445, 10.415], [11.117, 2.42, 10.4], [6.336, 3.349, 10.095], [4.892, 0.719, 10.093], [3.448, -1.906, 10.107], [7.79, 5.96, 10.1], [11.124, -0.999, 9.891], [9.682, -3.622, 9.899], [8.236, -6.243, 9.894], [12.565, 1.622, 9.888], [3.051, 5.155, 9.63], [1.609, 2.533, 9.635], [0.163, -0.089, 9.626], [4.494, 7.776, 9.624], [7.81, 0.825, 9.365], [6.365, -1.797, 9.365], [4.921, -4.419, 9.365], [9.254, 3.447, 9.365], [4.493, 4.36, 9.106], [3.049, 1.738, 9.106], [1.605, -0.884, 9.106], [5.937, 6.982, 9.106], [4.492, 2.652, 8.849], [3.047, 0.03, 8.849], [7.38, 7.896, 8.849], [5.936, 5.274, 8.849], [10.698, 0.943, 8.588], [9.254, -1.679, 8.588], [7.81, -4.301, 8.588], [12.142, 3.565, 8.588], [5.94, 1.853, 8.339], [4.496, -0.769, 8.339], [8.829, 7.098, 8.339], [7.385, 4.475, 8.339], [7.359, 2.78, 8.02], [5.915, 0.158, 8.02], [4.47, -2.464, 8.02], [8.803, 5.403, 8.02], [2.59, 3.701, 7.814], [1.145, 1.079, 7.814], [5.478, 8.946, 7.814], [4.034, 6.323, 7.814], [8.831, 1.971, 7.564], [7.386, -0.651, 7.564], [5.942, -3.273, 7.564], [10.275, 4.594, 7.564], [8.83, 0.263, 7.35], [7.386, -2.359, 7.35], [5.941, -4.981, 7.35], [10.274, 2.885, 7.35], [5.578, 3.767, 6.724], [4.134, 1.145, 6.724], [2.689, -1.477, 6.724], [7.022, 6.39, 6.724], [10.274, -0.532, 6.796], [8.83, -3.154, 6.796], [7.386, -5.776, 6.796], [11.719, 2.09, 6.796], [11.702, 0.391, 6.53], [10.258, -2.231, 6.53], [8.814, -4.853, 6.53], [13.146, 3.013, 6.53], [6.991, 1.277, 6.093], [5.546, -1.346, 6.093], [4.102, -3.968, 6.093], [8.435, 3.899, 6.093], [3.682, 4.81, 6.08], [2.238, 2.187, 6.08], [0.793, -0.435, 6.08], [5.126, 7.432, 6.08], [3.626, 3.132, 5.984], [2.181, 0.51, 5.984], [6.514, 8.376, 5.984], [5.07, 5.754, 5.984], [9.883, 1.391, 5.5], [8.439, -1.231, 5.5], [6.995, -3.853, 5.5], [11.328, 4.013, 5.5], [17.002, -1.673, 15.895], [14.342, -0.737, 14.743], [10.478, 1.106, 15.951], [16.606, -4.677, 15.35], [15.924, 1.08, 16.295], [13.544, 2.318, 15.237], [11.191, 4.229, 15.992], [18.553, 1.8, 15.615], [16.458, 3.623, 14.867], [14.108, 5.284, 15.859], [19.812, -0.734, 15.238], [19.481, 4.598, 15.76], [17.451, 6.526, 15.049], [15.06, 8.149, 16.099], [20.061, 7.381, 16.37], [17.75, 9.145, 16.332], [21.39, 2.353, 15.225], [18.83, -2.385, 18.763], [16.272, -0.672, 18.695], [13.288, 0.969, 17.862], [10.584, 2.665, 18.7], [19.112, 0.289, 18.005], [15.96, 2.203, 18.96], [13.415, 3.742, 18.555], [21.667, 1.516, 18.8], [18.942, 3.041, 18.626], [16.427, 4.738, 17.632], [13.603, 6.561, 18.547], [21.775, 4.131, 17.743], [18.951, 5.85, 18.754], [16.406, 7.449, 18.734], [16.05, -3.602, 18.71], [13.432, -1.712, 18.898], [16.388, 10.346, 18.766], [16.773, -2.119, 21.401], [14.058, -0.423, 21.401], [11.342, 1.274, 21.401], [16.704, -4.896, 21.401], [16.842, 0.657, 21.401], [14.127, 2.354, 21.401], [11.411, 4.05, 21.401], [19.627, 1.737, 21.401], [16.911, 3.433, 21.401], [14.196, 5.13, 21.401], [19.558, -1.04, 21.401], [19.696, 4.513, 21.401], [16.981, 6.21, 21.401], [14.265, 7.906, 21.401], [19.765, 7.289, 21.401], [17.05, 8.986, 21.401], [22.411, 2.816, 21.401], [18.606, -2.325, 24.187], [15.891, -0.628, 24.187], [13.175, 1.068, 24.187], [10.46, 2.765, 24.187], [18.675, 0.451, 24.187], [15.96, 2.148, 24.187], [13.245, 3.845, 24.187], [21.46, 1.531, 24.187], [18.745, 3.228, 24.187], [16.029, 4.924, 24.187], [13.314, 6.621, 24.187], [21.529, 4.307, 24.187], [18.814, 6.004, 24.187], [16.099, 7.701, 24.187], [15.822, -3.405, 24.187], [13.106, -1.708, 24.187], [16.168, 10.477, 24.187]]}, "work_of_adhesion_is_capped": "The calculated work to part is larger than the metal's own work of cohesion, so the work of adhesion is the latter. The work to part is the interface's, and a margin of under about 0.1 J/m² doesn't settle which would break first.", "notes_on_the_results": {"warnings": ["The first layer's atoms have moved sideways against one another by 0.6 Å in rms, so that layer has turned or rearranged under the rest of the film, and the results are for that structure. In PET-MAD this placing takes 1.12 J/m² to part, against a median of 1.10 for all 16."]}, "run_times": ["search of a film's placings with PET-MAD (200 atoms): 191 s on 16 vCPUs (AMD EPYC).", "r²SCAN+rVV10 relaxation of a slab, 5 runs (68 to 200 atoms): 169 to 1,345 s each on 16 vCPUs (AMD EPYC)."]}